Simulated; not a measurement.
{"material": "amorphous Ge₀.₉Hf₀.₁O₁.₂₂N₀.₅₂ on 4H-SiC", "family": "amorphous insulators on GaN and silicon carbide", "design": {"channel": "4H-SiC", "host": "Ge", "guest": "Hf", "share": 0.1, "nitrogen": 0.3}, "what": "one cell of amorphous Ge₀.₉Hf₀.₁O₁.₂₂N₀.₅₂", "formula": "Hf4Ge38N22O51", "method": "Quenched from the melt with the learned potential PET-MAD, which also gave the vibrations, and relaxed with its cell in r²SCAN (our DFT code). The gap with vibrations is from one snapshot, so its difference from the gap at rest is noisy. A gap is at Γ. It passes over one filled level for every 20 anions, and up to as many empty ones that are spread over fewer than ten atoms. The optical permittivity is from r²SCAN in VASP.", "check_against_measurements": {"summary": "Barriers for holes were compared with 18 photoemission values from three groups, mostly of simple oxides on GaN. A change of insulator within one group's values was 0.63 eV off, against 1.03 eV for predicting no change, but among the metal oxides alone it was hardly better than predicting no change. Barriers for electrons failed the same check (1.6 eV off, no better than no change), and oxynitrides, the interface's own dipole and the other properties are unchecked.", "properties": {"barrier for holes": {"bar": "missed, with an error in a change of 0.63 eV, where 0.5 was allowed and predicting no change gives 1.03", "least_change_taken_as_resolved": "0.65 eV"}}, "failed": {"barrier for electrons": "an error in a change of 1.63 eV, against a bar of 0.50 and 1.60 for predicting no change"}}, "caveats": ["By our own rule, a cell is partly crystallised if its cations' strongest Bragg peak is over half a perfect crystal's. Glassy ones have 0.15 to 0.4 of it, and some lie between.", "The hybrid's gaps of these glasses can miss those of real films by about 2 eV either way. Silica's is 9.9 eV against a measured 8.9 (Afanas'ev and Stesmans, 2000), and MgO's barriers on GaN are 2.3 eV for holes and 0.1 for electrons, against a measured 1.2 and 2.8 (Supardan and colleagues, 2019)."], "caution": "Some of these results are doubtful; see the notes after them.", "quench_ps": 15.9, "partly_crystallised": false, "density_g_cm3": 4.462, "optical_permittivity_zz": 5.941, "gap_ev": {"r2scan": 3.522, "hse06": 4.523, "dielectric_dependent_pbe0": 4.535, "dielectric_dependent_pbe0_with_vibrations": 4.345}, "cations": {"Ge": {"anions_around": 4.026, "median_bond_angstrom": 1.79}, "Hf": {"anions_around": 5.75, "median_bond_angstrom": 2.072}}, "largest_force_left_ev_angstrom": 0.066, "structure_from_learned_potential": {"lattice_angstrom": [[11.947, 0.0, 0.0], [0.0, 11.947, 0.0], [0.0, 0.0, 11.947]], "sites_fractional": [["N", 0.8434, 0.6384, 0.7121], ["Ge", 0.1998, 0.9693, 0.4524], ["N", 0.5544, 0.0758, 0.7073], ["N", 0.142, 0.0739, 0.8098], ["Ge", 0.9324, 0.5191, 0.6768], ["O", 0.514, 0.1339, 0.1119], ["Hf", 0.9149, 0.5696, 0.3653], ["Hf", 0.4635, 0.5633, 0.6888], ["Ge", 0.3752, 0.5815, 0.4109], ["O", 0.9479, 0.0389, 0.9221], ["O", 0.2957, 0.1882, 0.4864], ["Ge", 0.2718, 0.3294, 0.7283], ["O", 0.4042, 0.7385, 0.3675], ["Ge", 0.8492, 0.1301, 0.8155], ["O", 0.944, 0.4195, 0.0312], ["O", 0.5907, 0.8754, 0.8702], ["Ge", 0.5045, 0.733, 0.2497], ["Ge", 0.126, 0.6947, 0.4042], ["N", 0.7361, 0.4581, 0.4086], ["Ge", 0.6746, 0.8695, 0.1442], ["N", 0.0136, 0.652, 0.5188], ["N", 0.0403, 0.5415, 0.571], ["O", 0.721, 0.237, 0.0062], ["O", 0.9866, 0.461, 0.8006], ["O", 0.9131, 0.2473, 0.8719], ["Ge", 0.1921, 0.5595, 0.5995], ["O", 0.4531, 0.5325, 0.5195], ["N", 0.1104, 0.257, 0.4113], ["Ge", 0.8465, 0.7956, 0.728], ["N", 0.9936, 0.8643, 0.7027], ["O", 0.7702, 0.0683, 0.2703], ["Ge", 0.0273, 0.8085, 0.2126], ["N", 0.6312, 0.5273, 0.6596], ["O", 0.394, 0.6782, 0.7913], ["O", 0.6928, 0.9917, 0.0739], ["O", 0.5437, 0.8671, 0.2178], ["O", 0.6677, 0.7513, 0.0584], ["Ge", 0.8959, 0.3918, 0.8946], ["Ge", 0.2516, 0.9706, 0.8476], ["N", 0.2059, 0.0486, 0.3152], ["O", 0.3882, 0.5023, 0.2897], ["Ge", 0.7258, 0.2936, 0.3931], ["Ge", 0.0406, 0.3293, 0.0936], ["N", 0.0306, 0.6788, 0.2891], ["Ge", 0.294, 0.3214, 0.1306], ["Ge", 0.2036, 0.9812, 0.1769], ["Hf", 0.6762, 0.146, 0.1421], ["O", 0.8641, 0.244, 0.4113], ["O", 0.7283, 0.2268, 0.7529], ["O", 0.7076, 0.0771, 0.5345], ["N", 0.2303, 0.5907, 0.4513], ["Ge", 0.983, 0.2887, 0.3397], ["O", 0.8411, 0.4225, 0.6131], ["O", 0.1634, 0.8646, 0.9053], ["Ge", 0.6484, 0.9674, 0.7735], ["Ge", 0.7008, 0.4382, 0.5619], ["O", 0.5955, 0.6515, 0.332], ["O", 0.6425, 0.6544, 0.8536], ["O", 0.4501, 0.6568, 0.1375], ["O", 0.5779, 0.8794, 0.4686], ["Ge", 0.2395, 0.1951, 0.3487], ["Ge", 0.6495, 0.1746, 0.6271], ["O", 0.7779, 0.8318, 0.2393], ["Ge", 0.68, 0.5389, 0.2879], ["Ge", 0.078, 0.1109, 0.9485], ["N", 0.3795, 0.0502, 0.8956], ["N", 0.649, 0.2944, 0.5322], ["N", 0.7242, 0.8758, 0.6707], ["O", 0.9843, 0.2425, 0.198], ["O", 0.3275, 0.2751, 0.266], ["O", 0.37, 0.2243, 0.6996], ["Hf", 0.994, 0.8711, 0.9364], ["O", 0.1089, 0.0228, 0.0662], ["Ge", 0.4219, 0.3791, 0.9187], ["Ge", 0.1584, 0.2003, 0.5461], ["N", 0.3989, 0.4135, 0.0666], ["O", 0.8211, 0.8989, 0.4499], ["O", 0.6046, 0.4763, 0.1787], ["O", 0.3473, 0.9509, 0.477], ["O", 0.2922, 0.1961, 0.055], ["Ge", 0.3947, 0.0888, 0.0457], ["N", 0.1827, 0.6933, 0.6783], ["Ge", 0.0743, 0.777, 0.605], ["Ge", 0.4391, 0.841, 0.4833], ["O", 0.974, 0.8016, 0.078], ["Ge", 0.8359, 0.9473, 0.3097], ["N", 0.1352, 0.8328, 0.4731], ["Ge", 0.4629, 0.511, 0.1621], ["O", 0.9787, 0.932, 0.2795], ["O", 0.8077, 0.5954, 0.2465], ["N", 0.5172, 0.2611, 0.8852], ["O", 0.1717, 0.8415, 0.2058], ["Ge", 0.6679, 0.2969, 0.8836], ["O", 0.1469, 0.2927, 0.6612], ["O", 0.9216, 0.0973, 0.6916], ["Ge", 0.721, 0.5588, 0.7778], ["O", 0.6643, 0.2619, 0.2682], ["O", 0.282, 0.3525, 0.8717], ["O", 0.476, 0.475, 0.8267], ["N", 0.7488, 0.4322, 0.8695], ["Ge", 0.6926, 0.7765, 0.9178], ["O", 0.2998, 0.9087, 0.7221], ["N", 0.8375, 0.8112, 0.8784], ["Ge", 0.7041, 0.93, 0.5302], ["O", 0.9818, 0.4339, 0.322], ["O", 0.165, 0.3914, 0.1407], ["Ge", 0.4523, 0.1477, 0.7988], ["O", 0.7452, 0.039, 0.8572], ["O", 0.4131, 0.7477, 0.5938], ["N", 0.124, 0.0516, 0.5647], ["Ge", 0.3141, 0.7647, 0.71], ["O", 0.2937, 0.47, 0.6671], ["O", 0.3364, 0.9747, 0.1162], ["Ge", 0.0463, 0.0191, 0.6927], ["O", 0.0923, 0.2486, 0.9828]]}, "structure_after_r2scan": {"lattice_angstrom": [[11.954, -0.161, -0.11], [-0.161, 11.977, 0.116], [-0.11, 0.116, 11.956]], "sites_fractional": [["N", 0.8441, 0.6369, 0.7146], ["Ge", 0.1989, 0.9721, 0.4536], ["N", 0.5515, 0.0749, 0.7094], ["N", 0.1461, 0.0716, 0.8108], ["Ge", 0.9293, 0.5199, 0.6754], ["O", 0.5185, 0.1324, 0.1158], ["Hf", 0.9183, 0.5665, 0.3668], ["Hf", 0.4625, 0.5652, 0.6876], ["Ge", 0.3704, 0.5811, 0.4088], ["O", 0.951, 0.0382, 0.9193], ["O", 0.2939, 0.1935, 0.4864], ["Ge", 0.2725, 0.3262, 0.7281], ["O", 0.4035, 0.7388, 0.3652], ["Ge", 0.8515, 0.1288, 0.8128], ["O", 0.9502, 0.4187, 0.0272], ["O", 0.5918, 0.8692, 0.871], ["Ge", 0.5029, 0.7354, 0.2488], ["Ge", 0.1283, 0.6997, 0.4011], ["N", 0.7333, 0.4614, 0.41], ["Ge", 0.6771, 0.8708, 0.1419], ["N", 0.0123, 0.6538, 0.5161], ["N", 0.0335, 0.5423, 0.5659], ["O", 0.7265, 0.2348, 0.0061], ["O", 0.9896, 0.4598, 0.7967], ["O", 0.9154, 0.2467, 0.8706], ["Ge", 0.189, 0.5573, 0.5987], ["O", 0.4516, 0.5362, 0.5185], ["N", 0.1097, 0.2555, 0.4052], ["Ge", 0.8456, 0.7953, 0.7244], ["N", 0.994, 0.863, 0.7002], ["O", 0.777, 0.0732, 0.2723], ["Ge", 0.0215, 0.8115, 0.2149], ["N", 0.6293, 0.5274, 0.6597], ["O", 0.3959, 0.6755, 0.7916], ["O", 0.6972, 0.9956, 0.0745], ["O", 0.5449, 0.8683, 0.21], ["O", 0.6747, 0.7518, 0.0596], ["Ge", 0.8988, 0.3902, 0.8916], ["Ge", 0.2519, 0.9662, 0.8515], ["N", 0.2057, 0.0514, 0.3156], ["O", 0.3857, 0.5021, 0.2894], ["Ge", 0.7245, 0.2973, 0.3945], ["Ge", 0.041, 0.3252, 0.0926], ["N", 0.0277, 0.68, 0.2882], ["Ge", 0.2961, 0.3173, 0.1285], ["Ge", 0.2042, 0.9831, 0.1802], ["Hf", 0.6811, 0.1475, 0.1438], ["O", 0.8633, 0.252, 0.415], ["O", 0.7281, 0.2251, 0.7524], ["O", 0.7036, 0.0802, 0.5351], ["N", 0.2273, 0.5931, 0.4502], ["Ge", 0.9807, 0.2892, 0.3367], ["O", 0.8344, 0.4227, 0.6157], ["O", 0.1604, 0.8618, 0.91], ["Ge", 0.6456, 0.9644, 0.7723], ["Ge", 0.6945, 0.44, 0.5623], ["O", 0.5973, 0.6572, 0.3313], ["O", 0.6444, 0.6494, 0.8545], ["O", 0.4476, 0.6588, 0.1366], ["O", 0.5767, 0.8823, 0.4641], ["Ge", 0.24, 0.198, 0.3471], ["Ge", 0.6452, 0.1745, 0.6264], ["O", 0.7758, 0.8361, 0.2444], ["Ge", 0.679, 0.5458, 0.2894], ["Ge", 0.0841, 0.1097, 0.9473], ["N", 0.3813, 0.046, 0.9006], ["N", 0.6458, 0.295, 0.5306], ["N", 0.7204, 0.876, 0.6704], ["O", 0.9759, 0.242, 0.1963], ["O", 0.3336, 0.2741, 0.265], ["O", 0.369, 0.2219, 0.7008], ["Hf", 0.9923, 0.8719, 0.9379], ["O", 0.1085, 0.0203, 0.0676], ["Ge", 0.425, 0.3763, 0.9187], ["Ge", 0.1565, 0.202, 0.5434], ["N", 0.3996, 0.4131, 0.0654], ["O", 0.8215, 0.907, 0.4546], ["O", 0.6018, 0.482, 0.181], ["O", 0.3471, 0.9515, 0.4751], ["O", 0.2956, 0.1912, 0.0564], ["Ge", 0.3981, 0.0859, 0.049], ["N", 0.1823, 0.691, 0.6762], ["Ge", 0.0743, 0.7766, 0.6053], ["Ge", 0.4373, 0.8422, 0.481], ["O", 0.9644, 0.8071, 0.0812], ["Ge", 0.8374, 0.9511, 0.3133], ["N", 0.1337, 0.8344, 0.4732], ["Ge", 0.4599, 0.5133, 0.1619], ["O", 0.9789, 0.9324, 0.2844], ["O", 0.8089, 0.5998, 0.25], ["N", 0.5185, 0.2589, 0.8867], ["O", 0.1675, 0.8434, 0.2109], ["Ge", 0.6698, 0.2936, 0.8826], ["O", 0.1453, 0.2916, 0.6583], ["O", 0.9241, 0.0974, 0.6908], ["Ge", 0.7216, 0.556, 0.7791], ["O", 0.6677, 0.263, 0.2673], ["O", 0.2847, 0.3457, 0.8723], ["O", 0.4783, 0.4728, 0.8245], ["N", 0.7521, 0.4289, 0.8676], ["Ge", 0.6949, 0.7724, 0.9175], ["O", 0.2991, 0.9049, 0.7276], ["N", 0.8386, 0.8087, 0.8758], ["Ge", 0.7025, 0.9333, 0.5305], ["O", 0.981, 0.4345, 0.3153], ["O", 0.1674, 0.3832, 0.1445], ["Ge", 0.4521, 0.1447, 0.8004], ["O", 0.7475, 0.0348, 0.8545], ["O", 0.4119, 0.75, 0.5948], ["N", 0.1246, 0.0523, 0.5637], ["Ge", 0.3143, 0.7622, 0.7115], ["O", 0.2948, 0.4694, 0.6675], ["O", 0.3368, 0.973, 0.1228], ["Ge", 0.0472, 0.0181, 0.6919], ["O", 0.0949, 0.2462, 0.9854]]}, "notes_on_the_results": {"known_limit": "Against 12 measured cases on GaN and SiC, ten of this method's conduction edges were within about 0.8 eV, as often high as low. MgO's was about 3 eV too low, and that of an oxide of Al and Ti 1.5 eV too high. So a change in the barrier for electrons between insulators was no better than predicting none. "}, "run_times": ["r²SCAN and HSE06 on the channel's crystal in our DFT code (8 atoms): 8 s on 16 vCPUs (Intel Xeon).", "melt, quench and vibrations of the glass with PET-MAD, 6 runs (115 atoms): 2,182 to 2,386 s each on 4 vCPUs (AMD EPYC).", "r²SCAN relaxation of the glass in our DFT code, 6 runs (115 atoms): 84 to 651 s each on 16 vCPUs (AMD EPYC, Intel Xeon).", "levels of the glass in our DFT code, once with HSE06 and twice with dielectric-dependent PBE0, 6 runs (115 atoms): 529 to 920 s each on 16 vCPUs (AMD EPYC, Intel Xeon).", "melt and quench of the insulator on the channel with PET-MAD, 10 runs (288 atoms): 850 to 1,805 s each on 16 vCPUs (AMD EPYC, Intel Xeon).", "r²SCAN relaxation of the stack in our DFT code, 10 runs (384 atoms): 177 to 505 s each on 16 vCPUs (AMD EPYC)."]}